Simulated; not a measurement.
{"formula": "Cs2NaScF6", "space_group": "Fm-3m", "property": "point defect", "of": {"defect": "O on F's site"}, "method": {"name": "HSE06 supercell at one k-point, with the atoms held where r²SCAN left them after a search in PBEsol, and corrected for its size", "program": "VASP 6.6.1, with our DFT code for the band gap and the permittivities, and pydefect 0.10.1 for the correction"}, "notes": ["Each charge's spin was chosen at a k-point that splits degenerate levels, and in PBEsol unless another came close there, so a higher one may be the true one. Only the nearest neighbours are listed, so longer bonds may be left out.", "The remaining notes are on the crystal's structure and ground state.", "The gap of a halide in r²SCAN is typically 25 to 35% too narrow, by our tests."], "caution": "Some of these results are doubtful; see the notes after them.", "structure": {"cell": {"a": 8.823}, "sites": [["Cs", "8c", 0.25, 0.25, 0.25], ["Na", "4a", 0, 0, 0], ["Sc", "4b", 0.5, 0.5, 0.5], ["F", "24e", 0.2697, 0, 0]], "relaxed_in": "r²SCAN", "starting_structure": "a calculated one from the Materials Project"}, "values": {"host_band_gap_eV": 9.44, "stable_charges": [2, 1, 0, -1], "transition_levels": [{"charges": "+2/+1", "above_valence_band_eV": 0.09, "below_conduction_band_eV": 9.35}, {"charges": "+1/0", "above_valence_band_eV": 1.83, "below_conduction_band_eV": 7.61}, {"charges": "0/-1", "above_valence_band_eV": 4.71, "below_conduction_band_eV": 4.74}]}, "ground_state": {"method": "r²SCAN", "program": "our DFT code", "energy_above_hull_meV_per_atom": 0, "magnetic_order": "none"}, "notes_on_the_results": {"notes": ["Charges from +3 to −1 were calculated, in a supercell of 60 atoms whose images lie 10.8 Å apart. There, at one mean-value k-point, away from Γ, VASP relaxed 19 defect structures with PBEsol, and then, with r²SCAN, the best at each charge that the defect held. A relaxation stops, often at its first step in the second functional, once it is predicted to gain under 4 meV more in the first or 8 meV in the second, and that gain is counted. One that runs out of steps may have up to 50 meV left. The size correction (after Kumagai and Oba) uses a static permittivity of 7.0.", "VASP then ran HSE06 on four of the defect's structures and on the perfect cell, with the atoms held. Those are the states that were stable in r²SCAN or might become so, and the hybrid hasn't tested any other charge. The valence-band top is the perfect cell's highest level, moved by r²SCAN's step from its k-point to the true top, and the gap of 9.4 eV is HSE06's by our DFT code.", "As the Fermi level rises through the gap, the defect's charge goes from +2 to +1, then 0, then −1. (+2/+1) lies 0.09 eV above the valence-band top and 9.35 eV below the conduction-band bottom. (+1/0) lies 1.83 eV above the valence-band top and 7.61 eV below the conduction-band bottom. (0/−1) lies 4.71 eV above the valence-band top and 4.74 eV below the conduction-band bottom.", "Counting from the valence-band top, the study from r²SCAN's energies, in the same gap, has (+2/+1) at 0.31 eV; (+1/0) at 1.81 eV; (0/−1) at 4.59 eV.", "At a charge of −1, it has 1 Sc at 1.87 Å and 1 Na at 2.30 Å, where F had 1 Sc at 2.03 Å and 1 Na at 2.38 Å. At a charge of 0, with one unpaired electron and 93% of the atoms' spin on one O, it has 1 Sc at 2.12 Å and 1 Na at 2.40 Å, where F had 1 Sc at 2.03 Å and 1 Na at 2.38 Å. At a charge of +1, with two unpaired electrons and 91% of the atoms' spin on one O, it has 1 Sc at 2.33 Å, 1 Na at 2.55 Å, 4 F at 2.77 to 2.81 Å and 4 Cs at 3.24 Å, where F had 1 Sc at 2.03 Å, 1 Na at 2.38 Å, 4 F at 2.87 Å and 4 Cs at 3.12 Å. At a charge of +2, with one unpaired electron and 73% of the atoms' spin on one O, it has 1 F at 1.41 Å, where F had 1 Sc at 2.03 Å and 1 Na at 2.38 Å (of which 1 Na is now 3.87 Å away and 1 Sc is now 2.26 Å away), and lies 1.8 Å off the site.", "At a charge of +2, HSE06 leaves a force of 1.8 eV/Å, net of any in the perfect cell, on an atom, so that state might gain up to some tenths of an eV by relaxing.", "That near the valence-band top, and at so high a charge, (+2/+1) may not lie in the gap at all, given the error of the correction for the cell's size.", "In the study in r²SCAN, the last hole at a charge of +2 is bound hardly more deeply, if at all, than one that traps itself in the perfect crystal, which gains 1.57 eV with its self-interaction avoided. So it may belong or pass to the host, and that charge may not be stable. HSE06 often makes so wide a gap too narrow, by a few tenths of an eV or, in the widest, by over 2 eV, so levels may lie further from one edge or both than is given, and one just inside the true gap may be missed."], "on_the_method": {"known_error": "Only two deep acceptors' levels were checked, which were 0.06 and 0.13 eV deeper than measured."}}, "run_times": {"this_property": ["Our DFT code, r²SCAN single point (10 atoms, 4×4×4 k-mesh): 4 s on 4 vCPUs (AMD EPYC).", "Our DFT code, HSE06 single point with band energies (10 atoms, 3×3×3 k-mesh, bands at 3 k-points): 15 s on 16 vCPUs (AMD EPYC).", "Our DFT code, r²SCAN single point with band energies (10 atoms, 5×5×5 k-mesh, bands at 4 k-points): 4 s on 4 vCPUs (AMD EPYC).", "Our DFT code, r²SCAN DFPT Γ-point phonons, permittivity and Born charges with their ground state (10 atoms, 4×4×4 k-mesh, further k-points of its own for the field's response): 33 s on 4 vCPUs (AMD EPYC).", "pydefect, finite-size charge corrections, 24 runs: 2 s each on 4 vCPUs, summing to 48 s.", "Its runs, timed or not, include those on the perfect crystal, and the semilocal search for the defect's structures."]}}